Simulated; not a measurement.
{"formula": "SrSc2O4", "space_group": "Fd-3m", "property": "Seebeck coefficient against doping and temperature", "of": {"carriers": "electrons"}, "method": {"name": "Boltzmann equation at a constant relaxation time, on r²SCAN's bands with spin–orbit coupling", "program": "The DFT code and BoltzTraP2 26.3.1", "known_error": "In our only tests with gaps over 1 eV in r²SCAN, on three oxides and TiCoSb, whose gaps reach 2.2 eV, it fell short of all 14 measured coefficients, typically by a third."}, "notes": ["BoltzTraP2 interpolated the bands from 52 k-points that symmetry leaves distinct, and misses further points near the edges by about 3 meV.", "Each mass is that of one parabolic band with as many electrons and the same conductivity or Seebeck coefficient.", "While one sign of carrier conducts, the coefficient depends on how the relaxation time changes with energy, and not on its length. The second set of values has scattering in proportion to the density of states, which in doped crystals missed measurements by more, nearly always falling short, and sometimes had the wrong sign.", "The highest power factor is sought among the dopings of 10¹⁷ to 10²¹ per cm³ that give the coefficient the carriers' own sign, and leave the Fermi level within 0.5 eV of the gap.", "Doping only moves the Fermi level in the static crystal's bands, which is crude at 10²¹ per cm³. Phonon drag and polarons are left out, and whether the crystal can be so doped or so heated isn't calculated.", "The remaining notes are on the crystal's structure and ground state.", "The gap in r²SCAN is typically 20 to 30% too narrow, by our tests."], "caution": "The crystal's structure or ground state is in some doubt; see the notes after the results.", "values": {"net_doping_per_cm3": [1e+18, 1e+19, 1e+20, 1e+21], "seebeck_coefficient_microvolt_per_K": {"300 K": [-543, -346, -163, -46], "600 K": [-636, -438, -245, -88], "900 K": [-690, -492, -297, -124]}, "seebeck_coefficient_with_scattering_by_density_of_states_microvolt_per_K": {"300 K": [-490, -295, -121, -24], "600 K": [-583, -385, -196, -51], "900 K": [-635, -437, -243, -76]}, "conductivity_over_relaxation_time_1e18_per_ohm_m_s": {"300 K": [0.03, 0.3, 2.9, 26], "600 K": [0.028, 0.28, 2.8, 25], "900 K": [0.027, 0.27, 2.6, 24]}, "fermi_level_above_the_conduction_band_bottom_eV": {"300 K": [-0.1, -0.04, 0.04, 0.23], "600 K": [-0.25, -0.13, 0.0, 0.21], "900 K": [-0.43, -0.25, -0.06, 0.19]}, "conductivity_mass_in_electron_masses": {"300 K": [0.95, 0.95, 0.97, 1.1], "600 K": [1.0, 1.0, 1.0, 1.1], "900 K": [1.1, 1.1, 1.1, 1.2]}, "seebeck_mass_in_electron_masses": {"300 K": [1.5, 1.5, 1.5, 1.5], "600 K": [1.5, 1.5, 1.5, 1.6], "900 K": [1.5, 1.5, 1.5, 1.6]}, "highest_power_factor_over_relaxation_time_1e10_W_per_m_K2_s": {"300 K": 7.9, "600 K": 22, "900 K": 38}, "doping_at_that_power_factor_per_cm3": {"300 K": 2e+20, "600 K": 4e+20, "900 K": 7e+20}, "seebeck_coefficient_at_that_power_factor_microvolt_per_K": {"300 K": -129, "600 K": -135, "900 K": -144}, "gap_of_these_bands_eV": 4.07}, "structure": {"origin_choice": 2, "cell": {"a": 9.255}, "sites": [["Sr", "8a", 0.125, 0.125, 0.125], ["Sc", "16d", 0.5, 0.5, 0.5], ["O", "32e", 0.2701, 0.2701, 0.2701]], "relaxed_in": "r²SCAN", "starting_structure": "a calculated one from the Materials Project"}, "ground_state": {"method": "r²SCAN", "program": "dft", "energy_above_hull_meV_per_atom": 63, "magnetic_order": "none"}, "notes_on_the_results": {"notes": ["The bands have a gap of 4.07 eV, against a gap of 4.07 eV without spin–orbit coupling.", "Within 0.3 eV of their bottom, the conduction bands have minima at Γ (one valley, shared by 2 bands).", "The remaining notes are on the crystal's structure and ground state.", "The crystal lies 63 meV per atom above another structure of this formula, one from the Materials Project in space group Pnma."]}, "run_times": {"this_property": ["r²SCAN+SOC single point with band energies, 2 runs (14 atoms, 4×4×4 k-mesh): 8 s (bands at 16 k-points) and 16 s (bands at 76 k-points) on 16 vCPUs (AMD EPYC).", "BoltzTraP2, band interpolation and Boltzmann transport (14 atoms, 15 bands, 52 irreducible k-points): 8 s on 4 vCPUs (AMD EPYC).", "BoltzTraP2, band interpolation and search for valleys (14 atoms, 15 bands, 52 irreducible k-points): 2 s on 4 vCPUs (AMD EPYC).", "Together these used 7.1 vCPU-minutes."]}}